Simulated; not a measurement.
{"formula": "ScRhZn4", "space_group": "F-43m", "property": "effective masses", "method": {"name": "r²SCAN without spin–orbit coupling or phonons, as the bare bands' conductivity masses, averaged over each edge's carriers at 300 K", "program": "The DFT code and BoltzTraP2 26.3.1", "known_error": "We have no test on the edges of a gap that may lie between d levels, whose masses depend strongly on the functional."}, "notes": ["The distance to the next band is the least at one k-point, among the states within 0.1 eV of the edge.", "The remaining notes are on the crystal's structure and ground state.", "In an intermetallic compound, boride, carbide or silicide of a transition metal, the gap in r²SCAN can be too wide as well as too narrow."], "structure": {"cell": {"a": 7.007}, "sites": [["Sc", "4a", 0, 0, 0], ["Rh", "4c", 0.25, 0.25, 0.25], ["Zn", "16e", 0.6243, 0.6243, 0.6243]], "relaxed_in": "r²SCAN", "starting_structure": "a calculated one from the Alexandria database"}, "values": {"electron_mass_mₑ": 1.5, "electron_density_of_states_mass_mₑ": 3.1, "effective_density_of_conduction_states_at_300_K_per_cm3": 1.4e+20, "conduction_bottom_at": "X", "distance_to_the_next_conduction_band_eV": 0.32, "hole_mass_mₑ": 0.17, "hole_density_of_states_mass_mₑ": 0.58, "effective_density_of_valence_states_at_300_K_per_cm3": 1.1e+19, "valence_top_at": "W", "distance_to_the_next_valence_band_eV": 1.6}, "ground_state": {"method": "r²SCAN", "program": "dft", "energy_above_hull_meV_per_atom": 0, "magnetic_order": "none"}, "run_times": {"this_property": ["r²SCAN single point with band energies, 6 runs (6 atoms, 7×7×7 k-mesh): from 9 s (bands at 35 k-points) to 24 s (bands at 320 k-points) on 4 vCPUs (AMD EPYC), summing to 88 s.", "BoltzTraP2, band interpolation and Boltzmann transport (6 atoms, 3 bands, 435 irreducible k-points): 37 s on 4 vCPUs (AMD EPYC).", "Together these used 8.3 vCPU-minutes."]}}